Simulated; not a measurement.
{"formula": "Ba3LaTa2O9", "space_group": "P-3m1", "property": "plasma frequency and Fermi velocity", "method": {"name": "r²SCAN", "program": "The DFT code and BoltzTraP2 26.3.1", "known_error": "In our tests on 28 metals, its plasma frequencies missed the measured ones by 13% in the median and were mostly too high, most of all in the magnets Fe and FeSn, at 1.7 and 2.6 times the measured."}, "notes": ["BoltzTraP2 interpolated the bands from 101 irreducible k-points. The sums over the Fermi surface are at 300 K, without spin–orbit coupling. The plasma frequency is Drude's, unscreened. All electrons are taken to have one mean free path λ, which isn't calculated. Correlations that make electrons heavier are left out."], "values": {"plasma_frequency_eV": 2.62, "rms_fermi_velocity_1e5_m_per_s": 4.01, "resistivity_times_mean_free_path_1e-16_ohm_m2": 29.2, "lowest_plasma_frequency_eV": 2.47, "highest_plasma_frequency_eV": 2.69, "resistivity_times_mean_free_path_along_best_axis_1e-16_ohm_m2": 28.4, "resistivity_times_mean_free_path_along_worst_axis_1e-16_ohm_m2": 31.0}, "structure": {"cell": {"a": 5.977, "c": 7.532}, "sites": [["Ba", "1a", 0, 0, 0], ["Ba", "2d", "1/3", "2/3", 0.3135], ["La", "1b", 0, 0, 0.5], ["Ta", "2d", "1/3", "2/3", 0.8425], ["O", "3e", 0.5, 0, 0], ["O", "6i", 0.1779, 0.8221, 0.6958]], "relaxed_in": "r²SCAN", "starting_structure": "a calculated one from the Alexandria database"}, "ground_state": {"method": "r²SCAN", "program": "dft", "energy_above_hull_meV_per_atom": 44, "magnetic_order": "none"}, "notes_on_the_results": {"notes": ["The plasma frequency is 2.69 eV in the ab plane and 2.47 along c, with a root mean square of 2.62. On their own k-mesh, these sums have 0.25 states per eV and atom at the Fermi level.", "The resistivity times λ is 28.4 × 10⁻¹⁶ Ω m² in the ab plane and 31.0 along c, with a harmonic mean of 29.2.", "The remaining notes are on the crystal's structure and ground state.", "The ground state's Fermi level lies about 0.4 eV above a gap of about 3.7 eV, with 1 electron between them for every 15 atoms."]}, "run_times": {"this_property": ["r²SCAN single point with band energies, 3 runs (15 atoms, 243 k-points): from 9 s (bands at 50 k-points) to 18 s (bands at 320 k-points) on 16 vCPUs (AMD EPYC), summing to 40 s.", "BoltzTraP2, band interpolation and Boltzmann transport, 2 runs (15 atoms, 3 bands): 3 s (50 irreducible k-points) and 3 s (101 irreducible k-points) on 4 vCPUs (AMD EPYC).", "Together these used 11 vCPU-minutes."]}}